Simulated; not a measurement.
{"formula": "Co2Mn3O8", "space_group": "Pmn2_1", "property": "piezoelectric response", "method": {"name": "r²SCAN+U (U = 2.3 eV on Co and 1.7 eV on Mn), from the Berry phases and stresses of strained cells, the Born charges and the vibrations at Γ, at 0 K, with those charges from Berry phases, and with the electronic permittivity in PBEsol+U (U = 3.32 eV on Co and 3.9 eV on Mn), in its magnetic order", "program": "dft", "known_error": "In our tests of r²SCAN on three crystals like wurtzite, d₃₃ was 2 to 20% from the measured one, and a soft crystal's coefficients, or those whose electrons' and atoms' parts largely cancel, can be much further off; none of those tests was on a magnet."}, "notes": ["The coefficients are the independent ones of one domain, in Voigt's notation, with x along a and y in the plane of a and b. e is for a held strain, and d for a free crystal. Both change sign in the inverted crystal.", "The remaining notes are on the crystal's structure and ground state.", "In our tests on oxides, the gap in r²SCAN with a U missed measured ones by 0.5 eV on average, and was about as often too wide as too narrow.", "r²SCAN+U can choose the wrong magnetic order, or give one to a crystal that really has none."], "caution": "Some of these results are doubtful; see the notes after them.", "values": {"largest_longitudinal_e_C_per_m2": 0.3, "largest_longitudinal_d_pC_per_N": 1.7, "largest_shear_d_pC_per_N": 3.0, "size_of_hydrostatic_d_pC_per_N": 1.2, "largest_longitudinal_g_mV_m_per_N": 16.3, "largest_thickness_coupling_k2_percent": 0.4, "largest_shear_thickness_coupling_k2_percent": 0.2, "largest_clamped_film_e31f_C_per_m2": 0.12, "largest_harvesting_figure_GPa": 0.15, "e_C_per_m2": {"e15": -0.08, "e24": -0.1, "e31": -0.02, "e32": -0.13, "e33": -0.3}, "d_pC_per_N": {"d15": -1.7, "d24": -3.0, "d31": 0.4, "d32": -0.1, "d33": -1.6}, "elastic_constants_GPa": {"C11": 351, "C12": 120, "C13": 99.2, "C22": 327, "C23": 102, "C33": 214, "C44": 32.4, "C55": 48.5, "C66": 109}}, "structure": {"cell": {"a": 5.745, "b": 4.915, "c": 9.324}, "sites": [["Co", "2a", 0, 0.1712, 0], ["Co", "2a", 0, 0.173, 0.3958], ["Mn", "2a", 0, 0.8235, 0.6826], ["Mn", "4b", 0.2405, 0.6667, 0.1846], ["O", "2a", 0, 0.1582, 0.7901], ["O", "2a", 0, 0.493, 0.5771], ["O", "2a", 0, 0.5411, 0.0706], ["O", "2a", 0, 0.8099, 0.2929], ["O", "4b", 0.2216, 0.016, 0.5657], ["O", "4b", 0.237, 0.655, 0.7881]], "relaxed_in": "r²SCAN+U (U = 2.3 eV on Co and 1.7 eV on Mn)", "starting_structure": "a measured one from the Crystallography Open Database"}, "ground_state": {"method": "r²SCAN+U", "program": "dft", "energy_above_hull_meV_per_atom": 0, "magnetic_order": "ferrimagnetic"}, "notes_on_the_results": {"notes": ["Those differ slightly, which adds to the error of any difference between the runs, and can by itself fail a check.", "Perturbation theory here doesn't take r²SCAN with spin, so the electronic permittivity, on which k² and g rest in part, is PBEsol+U's. HSE06 gave no electronic permittivity. The response to a field didn't converge with the k-points of our usual mesh, and no finer one was run. So PBEsol stood in for HSE06, with a U of 3.32 eV on Co and 3.9 eV on Mn. In our tests PBEsol+U's value was 8 to 34% above HSE06's in seven magnets, and 81% in one with a narrow gap, so it doesn't compare well with another crystal's in HSE06.", "The longitudinal e is largest in size along c, at −0.30 C/m². Of that, +0.05 comes from the electrons with the atoms held, and −0.35 from the atoms' shifts, to which the vibration at 563 cm⁻¹ (75% O and 24% Mn, by kinetic energy) gives −0.19.", "A plate's most nearly longitudinal thickness vibration has a coupling k² of up to 0.4%, with the plate's normal along c. Along it, the static permittivity with the cell held is 10.7, and the stiffness against stretching is 214 GPa. A shear thickness vibration's k² is up to 0.2%, with the normal along b. Its motion is along (x, y, z) = (0.00, 0.00, 1.00), with an e of 0.10 C/m² in size and a stiffness at zero field of 32.4 GPa. The static permittivity along that normal is 17.5.", "In a film that its substrate holds in the plane, the transverse coefficient e₃₁,f, which is the charge on its faces for a stretch in the plane, is up to 0.12 C/m² in size, with the film's normal along (x, y, z) = (0.00, 0.23, 0.97). With that normal, e₃₁,f is +0.12 C/m² for a stretch along (x, y, z) = (1.00, 0.00, 0.00), against +0.03 for one across that. Of the +0.12, −0.08 comes from the electrons with the atoms held, and +0.20 from the atoms' shifts, to which the vibration at 213 cm⁻¹ (41% Co, 35% O and 24% Mn, by kinetic energy) gives +0.15. The harvesting figure e₃₁,f²/ε is up to 0.15 GPa, with the normal along c, where the film's relative permittivity is 10.7.", "In size, the largest longitudinal d is 1.7 pC/N, along (x, y, z) = (0.00, 0.58, 0.82). The largest voltage coefficient g of a plate with electrodes on its faces, which is d over the free crystal's permittivity, both along its normal, is 16.3 mV m/N, along c. The largest shear coefficient of any cut is 3.0 pC/N in size, with the field along b, and the shear in a plane that contains the field. The hydrostatic coefficient, which is the polarisation that an equal pressure on all sides gives, is 1.2 pC/N in size. For a field along the polar axis, in whichever sense gives the larger result, the least of the three principal strain coefficients is −0.4 pC/N. That is no further from zero than its error of 0.8 pC/N, so its sign isn't settled.", "For comparison, the crystal was relaxed again and calculated wholly in PBEsol, with a U of 3.32 eV on Co and 3.9 eV on Mn. Its volume there is 0.5% smaller. Its gap on the k-mesh is then 1.06 eV. That gives a largest longitudinal e of 0.38 C/m² and d of 2.0 pC/N. That relaxation, and any run in PBEsol with phonons or Berry phases, count in this record's times, but not in its values."]}, "run_times": {"this_property": ["r²SCAN+U finite-difference Γ-point phonons with their ground state (26 atoms, 72 k-points, spin-polarised): 5.1 min on one H100 GPU.", "r²SCAN+U single point with Berry-phase polarisation, 40 runs (26 atoms, 120 k-points, spin-polarised): 93 s to 6.5 min each on 16 vCPUs, summing to 2.6 h.", "r²SCAN+U single point with Berry-phase polarisation, 7 runs (26 atoms, 120 k-points, spin-polarised): 22 to 33 s each on one H100 GPU, summing to 3.2 min.", "HSE06 single point (26 atoms, 18 k-points, spin-polarised): 3.6 min on 16 vCPUs (AMD EPYC).", "HSE06 DFPT permittivity and Born charges with their ground state (26 atoms, 18 k-points, spin-polarised): 29 min on 32 vCPUs (AMD EPYC).", "PBEsol+U single point, 4 runs (26 atoms, spin-polarised): from 24 s (36 k-points) to 2.7 min (144 k-points) on 4 vCPUs (Intel Xeon), summing to 4.6 min.", "PBEsol+U search for the lowest filling of the orbitals (26 atoms, 12 k-points, spin-polarised, light settings): 2.4 min on 4 vCPUs (Intel Xeon 6975P-C).", "PBEsol+U single point with band energies, 9 runs (26 atoms, 144 k-points, spin-polarised): from 58 s (bands at 10 k-points) to 3.4 min (bands at 73 k-points) on 4 vCPUs, summing to 15 min.", "PBEsol+U single point with band energies (26 atoms, 144 k-points, bands at 26 k-points, spin-polarised): 36 s on 16 vCPUs (AMD EPYC).", "PBEsol+U DFPT permittivity and Born charges with their ground state (26 atoms, 90 k-points, 360-point k-mesh for the field's response in a reduced basis, spin-polarised): 21 min on 16 vCPUs (Intel Xeon).", "r²SCAN+U single point with Berry-phase polarisation, 7 runs (26 atoms, 168 k-points, spin-polarised): 44 to 89 s each on 16 vCPUs (AMD EPYC), summing to 8.3 min.", "PBEsol+U relaxation (26 atoms, 36 k-points, spin-polarised, 6 steps): 47 s on 4 vCPUs (AMD EPYC 9R45).", "PBEsol+U DFPT Γ-point phonons, permittivity and Born charges with their ground state (26 atoms, 90 k-points, 360-point k-mesh for the field's response in a reduced basis, spin-polarised): 78 min on 16 vCPUs (AMD EPYC).", "PBEsol+U single point with Berry-phase polarisation, 7 runs (26 atoms, 168 k-points, spin-polarised): 31 to 55 s each on 16 vCPUs (AMD EPYC), summing to 5.3 min.", "Together these used 90 vCPU-hours and 8.3 min of an H100."]}}